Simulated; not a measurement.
{"film": "amorphous In–Ga–Zn oxide (In:Ga:Zn = 1:2:1)", "atoms_in_a_cell": {"In": 18, "Ga": 36, "Zn": 18, "O": 99}, "method": "Plane-wave PAW calculations in our DFT code, on periodic amorphous cells of about 72 metal atoms, which a learned potential quenched and r²SCAN relaxed. The other methods are single points there, and the nuclei are at rest. DD-PBE0 has 1/ε∞ of exact exchange, and HISS is a double range-separated hybrid. DD-RSH-CAM has Thomas and Fermi's range here, counting the d shells, which isn't fitted to ε(q) as the published method's is. In the gaps that share is 0.287 and that range 1.29 Å⁻¹, while for ε∞ DD-PBE0's share is 1.11 over r²SCAN's ε∞ of the cell. The structures are from the one k-point (¼, ¼, ¼), and the levels and masses from a 2×2×2 mesh that includes Γ. Permittivities are by perturbation theory, with the field on a shifted 2×2×2 mesh. The middle of the smooth cutoff is at 540 eV, or 510 in the hybrids and 570 in TASK, and the ageing's trials were at 330.", "film's_making": "The film is modelled by 8 cubic, periodic and stoichiometric cells of 171 atoms, with no surface and no hydrogen of their own. A learned potential cooled each from a melt, at 10 K/ps from 1,900 to 700 K, at no pressure. r²SCAN relaxed the cells to zero pressure, though a cube keeps a shear stress of about 1 GPa, and aged them: it put a vacancy (neutral, and +2) or a proton at each O, or a hydride beside each metal atom, relaxed, undid that and relaxed again, and kept any form that was over 0.04 eV lower with no O–O or metal–metal bond. A wider search can still find lower ones. A sputtered or ALD film isn't made so, and its structure may differ.", "definitions": "The gap is from the highest filled level to the lowest empty one. The former is a localised tail state, so it isn't a Tauc gap. An edge's zero is the electrostatic potential within 0.5 Å of the O nuclei, less the free atom's, as a mean. It depends on the PAW datasets, so only changes between films in one method mean anything. Those aren't band offsets, since the zero moves with O's neighbours, as a core level does. The mass is the mean of three at the conduction band's minimum, with no carriers. The ions' part is harmonic and at fixed strain, and one soft mode can raise it greatly, so a film's is its cells' median. A metal atom is bonded to each O within 2.65 Å for In, 2.4 for Ga and 2.5 for Zn. The number of atoms that a state is spread over is the inverse of the sum of their shares' squares. Bragg strength is the mean of the three largest |⟨exp(ik·r)⟩|², and crystal-like atoms are counted by Steinhardt's q₆, each for the more ordered of the cations and the anions. A cell that passed 0.35 or 25% was dropped.", "known_errors": "In one cell of InGaZnO₄, Γ alone gave gaps within 0.05 eV (1.1%) of this mesh's in r²SCAN, TASK, HSE06, PBE0, DD-RSH-CAM and G₀W₀, and finer meshes raised r²SCAN's ε∞ by 0.4%. G₀W₀'s gap there, at Γ, was 21% wider from HSE06 than from r²SCAN. Before any ageing, eight cells of InGaZnO₄ that were three times as large had mean gaps at Γ 11 ± 4% narrower in r²SCAN and 7 ± 2% in HSE06 than eight of this size (with standard errors). So the gap isn't converged in size, probably since a larger cell holds a deeper tail state. In r²SCAN those cells were 1.3 ± 0.8% denser, and their mean bonds 0.1 to 0.2% longer. For ten cells drawn at random across the films, r²SCAN in VASP (at 600 eV, with its own PAW datasets) gave gaps at Γ 1.2 to 2.7% narrower than our DFT code's, and pressures of 0.8 to 1.1 GPa, which our DFT code's stiffnesses turn into 0.8 to 1.2% more volume. With harder datasets, at 750 eV and Γ alone, one of them had −0.6 GPa.", "lab_check": "Against measured films, r²SCAN's densities of InGaZnO₄, In₂O₃ and Ga₂O₃ were 2.3% off and the peaks of six bond lengths 0.9% (root mean squares), within our bars of 5 and 2%. Ten measured gaps, of eight compositions from In:Ga:Zn 1:0:1 to Ga₂O₃, were compared with the nearest of ours. On average HSE06's were 21% too narrow, which misses our bar of 15%, r²SCAN's 56%, TASK's 25% and those of G₀W₀ on r²SCAN 6%, while HISS's were 8% too wide, DD-PBE0's 9% and DD-RSH-CAM's 34%. A measured gap is an extrapolated onset, which leaves out the tail states that set these. HSE06's changes with composition were off by 18% of the measured changes (0.14 eV), within our bar of 50%. With no bar set, for InGaZnO₄ and Ga₂O₃ the root of DD-PBE0's ε∞ was 3 to 5% under the refractive index at 620 to 980 nm, and that ε∞ with the ions' part was 1 and 10% over the static permittivity. The masses and edges weren't checked.", "cell": 1, "structure_in_r²SCAN": {"cube's_side_Å": 12.8631, "positions_Å": ["In 5.232 8.952 4.098", "In 7.614 6.785 6.526", "In 6.880 5.999 9.640", "In 7.787 10.042 5.911", "In 0.186 11.660 12.400", "In 4.014 1.208 0.211", "In 5.150 8.754 7.736", "In 11.741 5.338 12.170", "In 1.874 10.138 9.980", "In 5.092 3.304 4.618", "In 10.218 6.885 1.724", "In 8.214 11.686 3.186", "In 6.277 8.242 1.300", "In 6.315 11.186 11.710", "In 11.467 8.705 11.835", "In 0.727 4.688 9.776", "In 3.130 9.645 0.407", "In 9.886 3.200 10.008", "Ga 0.412 8.409 1.278", "Ga 11.518 2.414 4.439", "Ga 1.728 12.039 2.359", "Ga 4.752 4.825 7.230", "Ga 8.192 8.735 12.139", "Ga 1.128 12.361 8.190", "Ga 8.281 5.710 12.450", "Ga 11.412 12.725 2.404", "Ga 10.250 2.909 0.866", "Ga 3.141 6.682 5.386", "Ga 5.011 11.599 1.779", "Ga 11.733 9.360 3.725", "Ga 6.032 1.933 7.747", "Ga 3.393 1.376 6.487", "Ga 12.688 4.494 2.380", "Ga 2.802 6.945 8.665", "Ga 4.140 0.190 9.705", "Ga 9.932 5.227 4.406", "Ga 4.715 8.290 10.898", "Ga 0.574 2.734 7.175", "Ga 3.058 3.696 1.639", "Ga 6.053 11.775 7.939", "Ga 6.692 3.191 1.225", "Ga 8.471 10.035 9.315", "Ga 11.330 10.466 9.168", "Ga 10.739 12.125 5.269", "Ga 5.193 5.465 12.566", "Ga 7.984 0.590 6.072", "Ga 9.678 11.437 12.836", "Ga 1.959 5.983 0.311", "Ga 11.406 0.895 7.446", "Ga 3.062 10.886 6.392", "Ga 6.763 3.153 10.711", "Ga 11.158 5.007 7.447", "Ga 9.724 7.181 9.612", "Ga 8.333 1.299 11.968", "Zn 12.473 7.782 9.023", "Zn 2.025 9.228 3.751", "Zn 0.713 12.168 5.148", "Zn 1.780 1.486 10.576", "Zn 0.267 9.694 6.569", "Zn 8.186 3.895 6.871", "Zn 3.038 1.338 3.417", "Zn 8.906 0.351 8.987", "Zn 3.942 3.680 9.890", "Zn 0.219 1.828 0.640", "Zn 7.078 5.614 3.384", "Zn 8.722 8.324 3.797", "Zn 8.399 2.430 3.514", "Zn 1.757 3.974 4.680", "Zn 10.704 7.955 6.639", "Zn 11.697 0.488 10.504", "Zn 12.686 6.653 4.610", "Zn 5.332 12.309 4.653", "O 11.319 1.548 1.573", "O 8.257 7.370 0.703", "O 2.186 2.221 0.899", "O 4.846 2.789 1.317", "O 7.137 9.871 0.417", "O 9.371 10.987 4.878", "O 1.575 10.316 5.310", "O 5.254 7.305 12.425", "O 4.556 0.692 7.873", "O 9.920 2.245 12.027", "O 5.627 12.004 9.834", "O 4.728 9.740 1.918", "O 11.082 6.898 10.873", "O 6.223 12.235 2.923", "O 0.126 3.299 3.753", "O 10.307 8.716 2.793", "O 12.020 3.798 0.800", "O 9.642 11.434 9.072", "O 0.361 0.913 11.703", "O 4.478 10.685 7.657", "O 6.204 8.310 6.015", "O 12.176 12.188 6.519", "O 1.065 6.588 8.927", "O 1.674 10.459 7.910", "O 1.528 5.007 1.859", "O 12.544 11.858 9.372", "O 7.294 9.699 3.786", "O 2.076 2.675 6.167", "O 1.503 0.282 3.782", "O 7.188 10.149 7.963", "O 2.003 10.820 11.924", "O 8.275 7.069 8.466", "O 6.057 7.211 3.044", "O 8.148 1.843 10.144", "O 0.968 5.503 11.747", "O 11.716 9.330 7.750", "O 12.709 9.335 10.248", "O 8.111 4.508 10.752", "O 4.559 9.861 11.748", "O 4.475 5.354 5.468", "O 8.973 8.249 5.811", "O 9.803 11.883 1.789", "O 6.519 5.215 7.652", "O 6.770 4.989 0.564", "O 11.139 0.661 4.078", "O 9.750 9.620 12.503", "O 11.555 5.760 3.120", "O 3.242 3.327 3.495", "O 4.709 3.023 6.727", "O 7.370 9.681 10.700", "O 3.682 5.303 8.626", "O 12.066 8.419 5.319", "O 2.113 3.174 9.729", "O 2.311 12.662 6.599", "O 12.819 4.308 7.828", "O 12.512 9.798 0.400", "O 5.678 2.875 9.262", "O 8.201 12.357 12.149", "O 7.240 0.421 7.990", "O 5.424 4.738 10.900", "O 0.210 12.537 1.439", "O 9.685 4.054 8.040", "O 2.382 12.493 9.614", "O 9.832 5.099 0.371", "O 9.758 0.329 6.622", "O 0.349 8.336 3.082", "O 6.765 2.264 12.358", "O 11.834 2.324 6.260", "O 3.588 5.079 0.430", "O 3.399 7.972 4.148", "O 3.077 8.329 9.933", "O 11.951 11.183 3.831", "O 11.091 11.972 11.804", "O 8.900 6.343 3.282", "O 1.527 5.843 5.116", "O 7.223 2.342 6.312", "O 8.206 5.161 5.395", "O 8.193 0.701 4.228", "O 4.251 10.707 4.894", "O 10.989 6.714 8.216", "O 10.647 1.337 9.119", "O 5.212 12.360 0.122", "O 8.261 7.057 11.080", "O 10.009 3.411 4.046", "O 2.037 7.814 0.561", "O 0.373 1.239 8.220", "O 4.401 1.180 4.873", "O 3.462 12.746 1.985", "O 11.100 5.722 5.743", "O 8.486 2.659 1.571", "O 11.988 7.163 0.574", "O 9.973 9.032 9.726", "O 1.996 10.269 2.079", "O 3.809 1.463 11.021", "O 3.402 7.636 7.045", "O 6.715 11.932 5.996", "O 5.566 7.632 9.422", "O 6.652 3.700 3.284", "O 11.679 4.108 10.485"], "greatest_shear_stress_from_being_held_cubic_GPa": 1.8}, "network_in_r²SCAN": {"percent_of_atoms_by_their_number_of_bonds": {"In": {"5": 56, "6": 44}, "Ga": {"4": 50, "5": 47, "6": 3}, "Zn": {"4": 67, "5": 33}, "O": {"3": 58, "4": 42}}, "bonds'_quartiles_Å": {"In–O": [2.099, 2.15, 2.224], "Ga–O": [1.849, 1.884, 1.936], "Zn–O": [1.946, 2.0, 2.073]}, "percent_of_linked_polyhedra_that_share": {"a corner": 81, "an edge": 19, "a face": 0}, "radius_of_a_cell's_widest_void_to_the_nuclei_Å": 2.5, "Bragg_strength": 0.15, "percent_of_crystal-like_atoms": 2, "mean_Bader_charges_e": {"In": 1.95, "Ga": 1.95, "Zn": 1.33, "O": -1.31}}, "edge_states_in_HSE06": {"highest_filled": {"atoms_that_it_is_spread_over": 10, "percent_on": {"In": 1, "Ga": 2, "Zn": 17, "O": 80}}, "lowest_empty": {"atoms_that_it_is_spread_over": 140, "percent_on": {"In": 19, "Ga": 18, "Zn": 10, "O": 52}}}, "warnings_on_these_values": ["permittivities: soft_polar_mode"], "values": {"gap, in eV": {"r²SCAN": 1.49, "TASK": 2.47, "HSE06": 2.67, "HISS": 3.58, "DD-PBE0": 3.74, "DD-RSH-CAM": 4.6, "G₀W₀ on r²SCAN": 3.28}, "valence edge against a reference at the O atoms, in eV": {"r²SCAN": -10.07, "TASK": -10.55, "HSE06": -10.94, "HISS": -11.94, "DD-PBE0": -11.63, "DD-RSH-CAM": -12.5}, "conduction edge against a reference at the O atoms, in eV": {"r²SCAN": -8.57, "TASK": -8.07, "HSE06": -8.27, "HISS": -8.36, "DD-PBE0": -7.89, "DD-RSH-CAM": -7.91}, "electron's effective mass, in m₀": {"r²SCAN": 0.254, "TASK": 0.314, "HSE06": 0.277}, "optical permittivity ε∞": {"r²SCAN": 3.89, "DD-PBE0": 3.52}, "ions' part of the static permittivity": {"r²SCAN": 9.0}, "density, in g/cm³": {"r²SCAN": 5.72}, "mean In–O bond, in Å": {"r²SCAN": 2.169}, "mean Ga–O bond, in Å": {"r²SCAN": 1.908}, "mean Zn–O bond, in Å": {"r²SCAN": 2.034}, "mean number of bonds of In": {"r²SCAN": 5.44}, "mean number of bonds of Ga": {"r²SCAN": 4.53}, "mean number of bonds of Zn": {"r²SCAN": 4.33}, "mean number of bonds of O": {"r²SCAN": 3.42}}, "ageing_in_r²SCAN": {"trials": 369, "of_which_lowered_the_cell": 0, "lower_forms_taken": 0, "each_cell's_fall_in_energy_eV": [0.0], "like_trials_afterwards_at_random_sites": 24, "falls_of_over_0.04_eV_in_those": []}, "note_on_the_runs": "A run of the ageing, or of its test, holds dozens to hundreds of relaxations, of which only the longest gives the steps and atoms below. A figure in a warning there is one run's.", "run_times": ["anneals by molecular dynamics, and relaxations with a learned potential, and not DFT, 7 runs (171 atoms): 134 to 1,201 s each on one shared H100.", "r²SCAN relaxation of the atoms and the volume, in our DFT code (171 atoms): 8 s on one H200.", "r²SCAN relaxations that age the cell, in our DFT code, 2 runs (170 atoms): 91 to 1,213 s each on one H200.", "permittivities by perturbation theory, in r²SCAN and then DD-PBE0, in our DFT code (171 atoms): 177 s on one H200.", "single points in r²SCAN, TASK, HSE06, HISS, DD-PBE0, DD-RSH-CAM, with the search for lower states, in our DFT code (171 atoms): 241 s on one H200.", "G₀W₀ on r²SCAN, in our DFT code (171 atoms): 42 s on one H200.", "effective masses by perturbation theory, in r²SCAN, TASK and HSE06, in our DFT code (171 atoms): 28 s on one H200.", "r²SCAN relaxations that test the cell's ageing, in our DFT code (170 atoms): 82 s on one H200."]}